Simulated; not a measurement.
{"formula": "BiSbTe3", "space_group": "P2/m", "property": "a dopant's or impurity's charge states, levels and formation energy", "of": {"defect": "Pd on Sb's site"}, "series": ["Guests on Sb's site in BiSbTe3 (P2/m)", "Pd on Sb's site in different crystals"], "results": {"r²SCAN+rVV10": {"method": {"name": "r²SCAN+rVV10 supercell at one k-point, searched from several starting structures in PBEsol, corrected for its size, and set against HSE06's band edges, with the energies of the states that are stable or nearly so from a larger supercell of 100 atoms at four k-points", "program": "VASP 6.6.1 for the supercells and the alignment of the band edges, and our DFT code for the host's permittivities, gap in HSE06 and competing phases, with our own scripts for the search, the relaxations and the size correction", "known_error": "As it's run here, against 33 measured levels of 4d and 5d metals on a site (21 in Si or Ge), this method was 0.18 eV off on average, or 14% of the gap (35% at worst), and mostly too high, where guessing mid-gap is 26% off. Any that it didn't find in the gap (5) count as at its edge. That passed our mark. For impurities of all sorts it missed our pass mark in Ge, since it lacked over a fifth of the levels and it often mistook the change from one guest to another: 29 levels were 24% of the gap off on average, and mostly too high. The tests of the method as it's run here weren't blind: the calculation, and our rules for which values count, were refined after results on those cases had been seen, though nothing was fitted to them. Formation energies were checked only for 8 interstitial 3d metals in Si, and were 0.43 eV (16%) from measured ones on average, and mostly too low.", "formation_energies": "They are VASP's, all raised by 0.01 eV, which is our DFT code's difference from it on single points at a charge of −1, each with its own elements. That is because VASP's PAW files here are lighter."}, "values": {"host_band_gap_in_HSE06_eV": 0.6, "stable_charges": [0, -1, -3], "transition_levels": [{"charges": "0/-1", "above_valence_band_eV": 0.03, "below_conduction_band_eV": 0.58, "kind": "probably a shallow acceptor"}, {"charges": "-1/-3", "above_valence_band_eV": 0.47, "below_conduction_band_eV": 0.14}], "formation_energy_with_fermi_level_at_valence_band_top_eV": {"0": 1.34, "-1": 1.36, "-2": 1.93, "-3": 2.3}, "formation_energy_with_fermi_level_in_mid_gap_eV": 1.06, "growth_for_these_energies": {"favours_the_defect": "most", "chemical_potentials_from_elements_at_0_K_eV": {"Pd": -0.87, "Sb": -0.2}, "in_equilibrium_with": ["solid Sb₂Te₃ from the Materials Project", "solid PdTe₂ from the Materials Project", "solid PdSbTe from the Materials Project"]}, "unpaired_electrons": {"0": 1, "-1": 0, "-3": 0}}, "bader_charges": {"method": "Bader's partition of r²SCAN+rVV10's density in our DFT code, on VASP's structures and spins, in units of e. They are usually much smaller than formal charges.", "by_the_cell's_charge": {"0": {"guest": -0.01, "atom_that_it_replaces": 0.6, "nearest_neighbours": [{"element": "Te", "count": 6, "mean_charge": -0.37, "in_the_perfect_crystal": -0.48}]}, "−1": {"guest": -0.06, "atom_that_it_replaces": 0.6, "nearest_neighbours": [{"element": "Te", "count": 6, "mean_charge": -0.4, "in_the_perfect_crystal": -0.48}]}, "−3": {"guest": -0.28, "atom_that_it_replaces": 0.6, "nearest_neighbours": [{"element": "Bi", "count": 1, "mean_charge": 0.71, "in_the_perfect_crystal": 0.77}, {"element": "Sb", "count": 1, "mean_charge": 0.54, "in_the_perfect_crystal": 0.6}, {"element": "Te", "count": 3, "mean_charge": -0.39, "in_the_perfect_crystal": -0.45}]}}}, "second_code": {"method": "Our DFT code repeated the stable states in r²SCAN+rVV10 as single points on VASP's structures and spins, with its own PAW files and its own energies of the elements. It then searched each for a lower electronic state, with the spin free and the atoms held. The structures, the band edges, any change in a larger supercell and any hydrogen-like estimate are taken from the first calculation, so those aren't checked.", "levels_above_valence_band": {"(0/−1)": {"VASP_eV": 0.03, "dft_eV": 0.02, "difference_as_percent_of_the_gap": -0.3}, "(−1/−3)": {"VASP_eV": 0.47, "dft_eV": 0.47, "difference_as_percent_of_the_gap": 0.7}}, "formation_energy_from_the_elements_in_mid_gap": {"VASP_eV": 0.38, "dft_eV": 0.39, "difference_as_percent": 1.6}, "search_by_charge": {"0": "It found no state more than 0.05 eV lower.", "−1": "It found no state more than 0.05 eV lower.", "−3": "It found no state more than 0.05 eV lower."}}}, "HSE06": {"method": {"name": "HSE06 supercell at one k-point, with the atoms relaxed from where r²SCAN+rVV10 left them after a search in PBEsol, and corrected for its size, with r²SCAN+rVV10's changes of energy in a larger supercell of 100 atoms at four k-points", "program": "Our DFT code, after the semilocal runs in VASP 6.6.1, with our own scripts for the search, the relaxations and the size correction", "known_error": "As it's run here, against 33 measured levels of 4d and 5d metals on a site (21 in Si or Ge), this method was 0.12 eV off on average, or 10% of the gap (32% at worst), and mostly too high, where guessing mid-gap is 26% off. Any that it didn't find in the gap (6) count as at its edge. That passed our mark. For impurities of all sorts it missed our pass mark in Ge, since it lacked over a fifth of the levels and it often mistook the change from one guest to another: 30 levels were 24% of the gap off on average, and mostly too high. The tests of the method as it's run here weren't blind: the calculation, and our rules for which values count, were refined after results on those cases had been seen, though nothing was fitted to them."}, "values": {"host_band_gap_eV": 0.63, "stable_charges": null, "transition_levels": [{"charges": "-1/-3", "above_valence_band_eV": 0.46, "below_conduction_band_eV": 0.17}]}}, "DD-RSH-CAM": {"method": {"name": "DD-RSH-CAM supercell at one k-point, with the atoms relaxed from where r²SCAN+rVV10 left them after a search in PBEsol, and corrected for its size, with r²SCAN+rVV10's changes of energy in a larger supercell of 100 atoms at four k-points", "program": "Our DFT code, after the semilocal runs in VASP 6.6.1, with our own scripts for the search, the relaxations and the size correction", "known_error": "As it's run here, against 31 measured levels of 4d and 5d metals on a site (21 in Si or Ge), this method was 0.17 eV off on average, or 13% of the gap (32% at worst), and mostly too high, where guessing mid-gap is 25% off. Any that it didn't find in the gap (6) count as at its edge. That passed our mark. It gave no value for 2 more. For impurities of all sorts it missed our pass mark in Ge, since it lacked over a fifth of the levels and it often mistook the change from one guest to another: 30 levels were 23% of the gap off on average, and mostly too high. The tests of the method as it's run here weren't blind: the calculation, and our rules for which values count, were refined after results on those cases had been seen, though nothing was fitted to them."}, "values": {"host_band_gap_eV": 0.47, "stable_charges": [0, -1, -3], "further_charges_may_be_stable": true, "transition_levels": [{"charges": "0/-1", "rests_on": "a hydrogen-like model with r²SCAN's band mass", "above_valence_band_eV": 0.0, "below_conduction_band_eV": 0.47, "kind": "shallow acceptor"}, {"charges": "-1/-3", "above_valence_band_eV": 0.37, "below_conduction_band_eV": 0.1}]}}}, "agreement": "The functionals r²SCAN+rVV10 and DD-RSH-CAM agree that this defect can turn negative (an acceptor level), and that it is stable at a charge of 0, −1 and −3. A level counts here however deep it is, and needn't dope the crystal. Further charges may be stable in DD-RSH-CAM. The defect has no settled list of charges in HSE06. Of the levels that can be compared, (−1/−3) differs most: r²SCAN+rVV10, HSE06 and DD-RSH-CAM put it 78%, 73% and 79% of the way up their gaps, and differ by 6% of the gap. These results aren't independent: the hybrids start from r²SCAN+rVV10's structures and spins, or from each other's, and try no other charge, and r²SCAN+rVV10 takes HSE06's band edges.", "formation_energy_from_the_elements_in_mid_gap": {"about": "The guest comes from its element at 0 K, and any atom that it replaces returns to its own, so no compound limits their chemical potentials. The Fermi level is in the middle of HSE06's gap, and each method has its own lowest charge there. The elements have r²SCAN's structures and magnetic orders in each method, but for weak moments and moves worth under 0.05 eV, and any change that r²SCAN found in a larger supercell is added in each. Unless it's noted otherwise, the r²SCAN and rev-vdW-DF2 values are VASP's, shifted by our DFT code's difference from it on single points in r²SCAN. The HSE06 value comes from the same code and supercells as its levels, with no dispersion forces. The rev-vdW-DF2 value comes from single points in VASP on r²SCAN's structures and spins, at each charge within 0.5 eV of the lowest in r²SCAN. HSE06's and rev-vdW-DF2's formation energies haven't been checked against measurements.", "r²SCAN+rVV10": {"program": "VASP, shifted towards our DFT code", "charge": -1, "energy_eV": 0.39}, "HSE06": {"no_value": "It isn't settled in this method."}, "rev-vdW-DF2": {"program": "VASP, shifted towards our DFT code", "charge": -1, "energy_eV": 0.42}, "agreement": {"on_the_sign": "they agree", "spread_eV": 0.03, "spread_as_percent_of_the_mean_size": 7}}, "explaining_quantities": {"about": "These are for the first supercell, and the charges that came out stable, except those whose energy is only an estimate. Each functional relaxes from the last one's structure, and stops once it's predicted to gain under 8 meV more (16 in r²SCAN, after its first step), so distances may be a few hundredths of an Å off its own minimum, or still the last one's. One k-point can split bonds that should be equal, by as much as 6% for a soft centre in a narrow gap, and so a splitting of that size doesn't show a real distortion. A guest's move off its site may be false too. Orbitals are Kohn–Sham ones at the supercell's one k-point, which misses the band edges, and count from that functional's own valence-band top with no correction for the cell's charge, so they aren't transition levels. The nearest atoms needn't all be bonded.", "host_band_edges_on_r²SCAN+rVV10's_structure_with_the_mean_potentials_aligned": {"r²SCAN+rVV10": {"valence_band_top_eV": 0.0, "conduction_band_bottom_eV": 0.44}, "HSE06": {"valence_band_top_eV": -0.16, "conduction_band_bottom_eV": 0.44}}, "host_static_permittivity_in_r²SCAN_principal_values": [27.1, 157.0, 159.9], "r²SCAN+rVV10": {"moments_and_shares": "within VASP's atomic spheres", "nearest_atoms_of_the_replaced_atom_Å": {"Te": [2.98, 3.01, 3.02, 3.19, 3.2, 3.22]}, "by_charge": {"0": {"nearest_atoms_Å": {"Te": [2.73, 2.73, 2.74, 2.77, 2.96, 3.1]}, "guest_off_its_site_Å": 0.24, "largest_move_of_a_host_atom_Å": 0.42, "the_cell's_moment_μB": 1, "moment_on_the_guest_μB": 0.25, "highest_filled_orbital": {"eV": -0.14, "percent_on_the_guest": 14}, "lowest_empty_orbital": {"eV": 0.09, "percent_on_the_guest": 33}}, "-1": {"nearest_atoms_Å": {"Te": [2.69, 2.7, 2.71, 2.73, 3.22, 3.28]}, "guest_off_its_site_Å": 0.25, "largest_move_of_a_host_atom_Å": 0.47, "the_cell's_moment_μB": 0, "highest_filled_orbital": {"eV": -0.08, "percent_on_the_guest": 22}, "lowest_empty_orbital": {"eV": 0.56, "percent_on_the_guest": 31}}, "-3": {"nearest_atoms_Å": {"Te": [2.63, 2.67, 2.7, 3.73], "Sb": [2.84], "Bi": [2.87]}, "guest_off_its_site_Å": 1.63, "largest_move_of_a_host_atom_Å": 0.29, "the_cell's_moment_μB": 0, "highest_filled_orbital": {"eV": -0.21, "percent_on_the_guest": 6}, "lowest_empty_orbital": {"eV": 0.72, "percent_on_the_guest": 1}}}}, "HSE06": {"moments_and_shares": "Hirshfeld's and Voronoi's, in our DFT code", "nearest_atoms_of_the_replaced_atom_Å": {"Te": [2.96, 2.99, 3.0, 3.18, 3.2, 3.21]}, "by_charge": {"+1": {"is_settled": false, "nearest_atoms_Å": {"Te": [2.72, 2.72, 2.74, 2.74, 2.75, 2.78]}, "guest_off_its_site_Å": 0.3, "largest_move_of_a_host_atom_Å": 0.46, "the_cell's_moment_μB": 0, "highest_filled_orbital": {"eV": -0.23, "percent_on_the_guest": 1}, "lowest_empty_orbital": {"eV": 0.44, "percent_on_the_guest": 17}}, "-1": {"is_settled": false, "nearest_atoms_Å": {"Te": [2.68, 2.68, 2.69, 2.7, 3.26, 3.37]}, "guest_off_its_site_Å": 0.25, "largest_move_of_a_host_atom_Å": 0.47, "the_cell's_moment_μB": 0, "highest_filled_orbital": {"eV": -0.13, "percent_on_the_guest": 5}, "lowest_empty_orbital": {"eV": 0.93, "percent_on_the_guest": 13}}, "-3": {"is_settled": false, "nearest_atoms_Å": {"Te": [2.64, 2.69, 2.72, 3.69], "Sb": [2.84], "Bi": [2.88]}, "guest_off_its_site_Å": 1.63, "largest_move_of_a_host_atom_Å": 0.3, "the_cell's_moment_μB": 0, "highest_filled_orbital": {"eV": -0.21, "percent_on_the_guest": 1}, "lowest_empty_orbital": {"eV": 1.0, "percent_on_the_guest": 1}}}}, "DD-RSH-CAM": {"moments_and_shares": "Hirshfeld's and Voronoi's, in our DFT code", "nearest_atoms_of_the_replaced_atom_Å": {"Te": [2.97, 3.0, 3.01, 3.19, 3.2, 3.22]}, "by_charge": {"-1": {"nearest_atoms_Å": {"Te": [2.68, 2.69, 2.69, 2.71, 3.26, 3.37]}, "guest_off_its_site_Å": 0.26, "largest_move_of_a_host_atom_Å": 0.48, "the_cell's_moment_μB": 0, "highest_filled_orbital": {"eV": -0.16, "percent_on_the_guest": 4}, "lowest_empty_orbital": {"eV": 0.74, "percent_on_the_guest": 14}}, "-3": {"nearest_atoms_Å": {"Te": [2.64, 2.69, 2.72, 3.69], "Sb": [2.85], "Bi": [2.88]}, "guest_off_its_site_Å": 1.63, "largest_move_of_a_host_atom_Å": 0.29, "the_cell's_moment_μB": 0, "highest_filled_orbital": {"eV": -0.23, "percent_on_the_guest": 2}, "lowest_empty_orbital": {"eV": 0.81, "percent_on_the_guest": 1}}}}}, "structure": {"host": {"relaxed_in": "r²SCAN+rVV10", "relaxed_by": "our DFT code", "cell": {"a": 7.526, "b": 4.339, "c": 10.692, "beta": 103.61}, "sites": [["Bi", "2m", 0.3967, 0, 0.1951], ["Sb", "2n", 0.1013, 0.5, 0.8084], ["Te", "1a", 0, 0, 0], ["Te", "1e", 0.5, 0.5, 0], ["Te", "2m", 0.2064, 0, 0.646], ["Te", "2n", 0.2771, 0.5, 0.3604]], "starting_structure": "an ordered model of a disordered alloy, made by putting other elements into a structure from the Materials Project or the Crystallography Open Database and relaxing it with the learned potential PET-OMat"}, "defect_in_r²SCAN+rVV10": {"supercell_vectors_Å": [[-7.526, 8.678, 0.004], [5.016, 4.339, 10.388], [2.51, 8.678, -10.393]], "the_16_nearest_atoms_from_the_guest_by_charge_Å": {"0": [["Te", 1.07, 1.89, -1.65], ["Te", 1.07, -1.9, -1.64], ["Te", -1.08, 1.96, 1.58], ["Te", -1.09, -1.97, 1.6], ["Te", -2.29, 0.01, -1.88], ["Te", 2.54, 0.0, 1.79], ["Sb", 0.01, 4.26, -0.22], ["Sb", 0.05, -4.28, -0.17], ["Bi", -3.71, 2.13, -0.28], ["Bi", -3.71, -2.17, -0.32], ["Bi", 3.8, 2.14, -0.24], ["Bi", 3.81, -2.19, -0.26], ["Sb", -2.42, 0.0, 3.76], ["Bi", 1.32, 2.18, 3.8], ["Bi", 1.29, -2.2, 3.81], ["Te", -4.97, -0.02, 1.76]], "-1": [["Te", 1.04, 1.87, -1.64], ["Te", 1.05, -1.87, -1.64], ["Te", -1.07, 1.94, 1.55], ["Te", -1.09, -1.95, 1.58], ["Te", 2.64, 0.01, 1.85], ["Te", -2.52, -0.01, -2.11], ["Sb", 0.0, 4.24, -0.23], ["Bi", -3.7, 2.08, -0.36], ["Sb", 0.07, -4.26, -0.19], ["Bi", -3.7, -2.13, -0.39], ["Bi", 3.77, 2.14, -0.25], ["Bi", 3.79, -2.19, -0.26], ["Sb", -2.42, 0.0, 3.72], ["Bi", 1.29, -2.21, 3.77], ["Bi", 1.32, 2.2, 3.79], ["Te", -4.96, -0.01, 1.73]], "-3": [["Te", -0.42, -0.76, 2.49], ["Te", 2.06, -0.74, -1.53], ["Te", -1.67, 1.42, -1.59], ["Sb", 0.84, -2.71, 0.14], ["Bi", -2.78, -0.71, 0.19], ["Te", -1.66, -2.98, -1.53], ["Te", -0.41, 3.52, 2.31], ["Te", 1.97, 3.57, -1.34], ["Te", 3.36, 1.38, 2.32], ["Te", -0.34, -0.79, -4.42], ["Bi", -2.92, 3.47, 0.18], ["Bi", 4.55, -0.79, 0.24], ["Sb", -1.65, 1.41, 4.23], ["Bi", 2.14, -0.78, 4.35], ["Te", -4.16, 1.39, 2.28], ["Te", 3.32, -2.94, 2.26]]}}}, "notes": {"on all the methods": ["Charges from +1 to −3 were calculated, in a supercell of 50 atoms whose images lie 11.5 Å apart. There, at one mean-value k-point, away from Γ, VASP relaxed 78 defect structures with PBEsol, and then, with r²SCAN+rVV10, the best at each charge that the defect held. A relaxation stops, often at its first step in the second functional, once it is predicted to gain under 4 meV more in the first or 8 meV in the second (16 after its first step), and that gain is counted. One that runs out of steps may have up to 50 meV left. The size correction (after Kumagai and Oba) uses a static permittivity of 27 to 160 by axis. Across a direct gap of only 0.47 eV that permittivity may be too large, and so the correction too small. It may also be unconverged. Of the structures in PBEsol, 36 began from random distortions, at charges of +1, 0, −1, −2 and −3. Where PBEsol left other forms near the best there, the lowest few were relaxed in r²SCAN+rVV10 too. Last, five in PBEsol began from the best structure of a nearby charge. That stage found no clearly lower state that is counted. Since the first supercell's size can decide between close structures, five more of them, at charges of −2 and −3, were relaxed in r²SCAN+rVV10 in a larger one too. No clearly lower state came of that.", "Only the nearest neighbours are listed, so longer bonds may be left out.", "Every value leaves out spin–orbit coupling, which in r²SCAN+rVV10 narrows the host's gap by 0.35 eV (78%).", "The host was relaxed with its symmetry kept. On a coarser k-mesh that both codes took, VASP's gap with the supercell's PAW files differs from our DFT code's in HSE06 by −0.069 eV (−11.4%), and in DD-RSH-CAM by −0.055 eV (−11.9%). The conduction-band bottom is set by our DFT code's gap, so depths below it from VASP's cells would change by as much against VASP's own.", "DD-RSH-CAM's share of exact exchange comes from the electronic permittivity in r²SCAN, and wasn't made self-consistent. Fitted to the screening in the random-phase approximation on r²SCAN's bands, its inverse range is 1.17 Å⁻¹.", "Spin–orbit coupling closes the host's gap in r²SCAN, or nearly does, and may invert its bands, so that gap's change may understate how far the edges move.", "The search can still miss a lower structure. In 91 settled defects of a random sample, twelve further random starting structures at each charge that they held lowered the least energy at some Fermi level by over 0.1 eV in 11, in r²SCAN's first supercell. The median of those falls was 0.4 eV (17% of the gap), and the largest 1.9 eV. Counting unstable charges too, 27 of 424 states fell by over 0.1 eV. This record's values include no such further random structures.", "To scale any error here, 0.1 eV is 17% of this crystal's gap in HSE06. The tests and other runs of ours that the methods' notes cite mostly used earlier builds of the programs."], "on r²SCAN+rVV10": ["Aligned by the mean electrostatic potential, HSE06's valence-band top lies 0.16 eV below r²SCAN+rVV10's, and its conduction-band bottom 0.01 eV above r²SCAN+rVV10's, whose gap is 0.44 eV with the supercell's settings. Unless it is said below, a deep level stays put while those edges move, so its depth changes by that edge's shift.", "With r²SCAN+rVV10, VASP also relaxed the states that are stable or nearly so in a larger supercell, of 100 atoms whose images lie 15.1 Å apart, and corrected them likewise. That changed their energies by +0.10 eV at +1, +0.14 eV at 0, +0.20 eV at −1, +0.15 eV at −2 and +0.28 eV at −3. In that cell they and the perfect crystal were last relaxed with four k-points in place of one, which by itself changed their energies by up to 0.04 eV, except that a state with a trapped or a widely spread carrier kept one, and takes that change from a state without it. The results include those changes, while the structures and the relaxation that follows a capture are the first cell's. Any other charge takes the change of the nearest one that was repeated. Counting from the valence-band top, the first cell alone gave (0/−1) shallow, under 0.01 eV from the valence-band top by a hydrogen-like model; (−1/−3) at 0.43 eV. A still larger cell might move the formation energy by up to as much again, either way.", "The level (−1/−3) takes more than one electron at once (negative U), and there the charge −2 lies 0.10 eV higher. At a charge of 0 the hole has a wide orbital made of the band's own states, so that hole's energy is counted from the valence-band top, and moves with it from r²SCAN to HSE06.", "At a charge of −1, it has 6 Te at 2.69 to 3.28 Å, where Sb had 6 Te at 2.99 to 3.21 Å, and lies 0.3 Å off the site. At a charge of 0, with one unpaired electron and 55% of the atoms' spin on one Pd and one Te, it has 6 Te at 2.73 to 3.10 Å, where Sb had 6 Te at 2.99 to 3.21 Å. At a charge of −3, it has 3 Te at 2.63 to 2.70 Å, 1 Sb at 2.84 Å and 1 Bi at 2.87 Å, where Sb had 6 Te at 2.99 to 3.21 Å (of which 3 Te are now 4.23 to 4.31 Å away), and lies 1.6 Å off the site.", "These energies put the crystal 2 meV per atom above its competing phases of other formulas, which is within the functional's error, so it is taken as level with them, which narrows the chemical potentials' range or fixes them.", "The following capture's numbers are only for information, and aren't settled, since a carrier has a wide orbital, which so small a cell confines. At a charge of −3 the defect can capture a hole from the valence-band top, which frees 0.37 eV. Its luminescence isn't settled, since with the atoms held the charge of −2 didn't stay on the defect. The atoms then rearrange, by 19.7 amu^½ Å in mass-weighted distance. An atom moves by 1.5 Å or more, even to the nearest copy of the final structure. Any error in HSE06's gap passes into these energies. This capture is at the level (−2/−3), 0.37 eV above the valence-band top and 0.24 eV below the conduction-band bottom. That isn't among the levels above, since the state at a charge of −2 misses being stable by 0.10 eV where it comes nearest. In that state, with one unpaired electron and 43% of the atoms' spin on one Pd, it has 6 Te at 2.75 to 3.16 Å, where Sb had 6 Te at 2.99 to 3.21 Å.", "Where Pd has a partly filled d or f shell, its levels are less sure, since r²SCAN misplaces such a shell. That near the conduction-band bottom, and at so high a charge, (−1/−3) may not lie in the gap at all, given the error of the correction for the cell's size.", "With the Fermi level at the valence-band top, the formation energy is 1.37 eV at a charge of +1. By these runs that charge is never stable, and in a larger cell the defect may not keep it.", "The level (0/−1) is probably shallow, since nearly all of its depth is the correction for the cell's size.", "The chemical potentials rest on energies at 0 K in r²SCAN+rVV10, by our DFT code, of the elements, the host and any competing phases, each relaxed within its symmetry and searched for lower magnetic states in small cells. Those phases were picked from lists of known and predicted crystals by earlier calculations and learned potentials' estimates, so one may have been missed. Unmeasured cells that seem to be only the host with a little of the guest weren't counted."], "on HSE06": ["Our DFT code then relaxed the perfect cell and six of the defect's structures in HSE06, on the same lattice but without dispersion forces. The perfect cell's atoms moved by up to 0.05 Å, which gained 0.05 eV, and the defect's structures were given the same moves beforehand. The valence-band top and the gap of 0.63 eV are HSE06's by our DFT code for the crystal's own cell, whose atoms were relaxed likewise, but on a k-mesh and with its symmetry kept. That widened the gap by 0.03 eV.", "A charge of +1 isn't counted, since its last carriers may belong to the host, and stay near the defect only in so small a cell. But it may be a real state of the defect.", "At each structure's end our DFT code searched for a lower electronic state, with the net spin free. The atoms were held in that search, so it can miss a state that is lower only once they have moved. For the states that count it found none more than 0.03 eV lower.", "With r²SCAN+rVV10, VASP also relaxed the states that are stable or nearly so in a larger supercell, of 100 atoms whose images lie 15.1 Å apart, and corrected them likewise. That changed their energies by +0.10 eV at +1, +0.14 eV at 0, +0.20 eV at −1, +0.15 eV at −2 and +0.28 eV at −3. In that cell they and the perfect crystal were last relaxed with four k-points in place of one, which by itself changed their energies by up to 0.04 eV, except that a state with a trapped or a widely spread carrier kept one, and takes that change from a state without it. HSE06 wasn't run in that cell, and its energies at those charges are given the same changes. Any other charge takes the change of the nearest one that was repeated.", "As the Fermi level rises through the gap, the defect's charge seems to go from +1 to −1, then −3. (+1/−1) isn't settled, and came out 0.07 eV above the valence-band top and 0.56 eV below the conduction-band bottom. It takes more than one electron at once, but there the charge 0 lies 0.02 eV higher, so near that a negative U isn't shown. (−1/−3) lies 0.46 eV above the valence-band top and 0.17 eV below the conduction-band bottom. It takes more than one electron at once (negative U), and there the charge −2 lies 0.16 eV higher.", "Counting from the valence-band top, the study from r²SCAN+rVV10's energies, in HSE06's gap of 0.60 eV on r²SCAN's structure, has (0/−1) at 0.02 eV; (−1/−3) at 0.47 eV.", "At a charge of −1, it has 5 Te at 2.68 to 3.26 Å, where Sb had 6 Te at 2.96 to 3.20 Å (of which 1 Te is now 3.37 Å away), and lies 0.3 Å off the site. At a charge of +1, it has 6 Te at 2.72 to 2.78 Å, where Sb had 6 Te at 2.96 to 3.20 Å, and lies 0.3 Å off the site. At a charge of −3, it has 3 Te at 2.64 to 2.72 Å, 1 Sb at 2.84 Å and 1 Bi at 2.88 Å, where Sb had 6 Te at 2.96 to 3.20 Å (of which 3 Te are now 4.28 to 4.34 Å away), and lies 1.6 Å off the site.", "The defect's own relaxation in HSE06 gained 0.03 eV at +1, 0.02 eV at 0, 0.05 eV at −1, 0.05 eV at −2 and 0.03 eV at −3.", "The following capture's numbers are only for information, and aren't settled, since one of its two states isn't counted as stable. At a charge of −2 the defect can capture an electron from the conduction-band bottom, which frees 0.33 eV. The atoms then rearrange, by 19.7 amu^½ Å in mass-weighted distance, and give 0.78 eV to phonons, which is more than that, so it gives off no light. Of that relaxation, 0.10 eV is the correction for the cell's size, mostly for the ions' polarisation beyond it. The motion and its forces are only those within the cell. An atom moves by 1.5 Å or more, even to the nearest copy of the final structure. Any error in HSE06's gap passes into these energies. So this capture's relaxation probably includes a step from one well to another, which one pair of parabolas doesn't describe, and no phonon energy, Huang–Rhys factor, barrier or width is given. This capture is at the level (−2/−3), 0.31 eV above the valence-band top and 0.33 eV below the conduction-band bottom. That isn't among the levels above, since the state at a charge of −2 misses being stable by 0.16 eV where it comes nearest. In that state, with one unpaired electron and 41% of the atoms' spin on one Pd, it has 6 Te at 2.77 to 3.21 Å, where Sb had 6 Te at 2.96 to 3.20 Å.", "Where Pd has a partly filled d or f shell, its levels are less sure, since its starting structures and spins come from semilocal functionals, and a hybrid too can misplace such a shell. That near the conduction-band bottom, and at so high a charge, (−1/−3) may not lie in the gap at all, given the error of the correction for the cell's size."], "on DD-RSH-CAM": ["Our DFT code then relaxed the perfect cell and six of the defect's structures in DD-RSH-CAM, on the same lattice but without dispersion forces. The perfect cell's atoms moved by up to 0.02 Å, which gained 0.00 eV, and the defect's structures were given the same moves beforehand. The valence-band top and the gap of 0.47 eV are DD-RSH-CAM's by our DFT code for the crystal's own cell, whose atoms were relaxed likewise, but on a k-mesh and with its symmetry kept. That widened the gap by 0.01 eV. DD-RSH-CAM's share of exact exchange falls from 100% at short range to 3% at long range, which is the inverse of the crystal's electronic permittivity, and is half way between at 0.4 Å.", "At each structure's end our DFT code searched for a lower electronic state, with the net spin free. The atoms were held in that search, so it can miss a state that is lower only once they have moved. For the states that count it found none more than 0.03 eV lower.", "With r²SCAN+rVV10, VASP also relaxed the states that are stable or nearly so in a larger supercell, of 100 atoms whose images lie 15.1 Å apart, and corrected them likewise. That changed their energies by +0.10 eV at +1, +0.14 eV at 0, +0.20 eV at −1, +0.15 eV at −2 and +0.28 eV at −3. In that cell they and the perfect crystal were last relaxed with four k-points in place of one, which by itself changed their energies by up to 0.04 eV, except that a state with a trapped or a widely spread carrier kept one, and takes that change from a state without it. DD-RSH-CAM wasn't run in that cell, and its energies at those charges are given the same changes. Any other charge takes the change of the nearest one that was repeated.", "As the Fermi level rises through the gap, the defect's charge goes from 0 to −1, then −3. (0/−1) is shallow: no deeper state of its hole was found, and a hydrogen-like model with a calculated band mass of 0.17 free-electron masses binds it by under 0.01 eV. (−1/−3) lies 0.37 eV above the valence-band top and 0.10 eV below the conduction-band bottom. It takes more than one electron at once, but there the charge −2 lies 0.03 eV higher, so near that a negative U isn't shown. No positive state was found to be stable in the gap (though the crossing (+1/−1) lies only 0.07 eV inside the valence band).", "Counting from the valence-band top, the study from r²SCAN+rVV10's energies, in HSE06's gap of 0.6 eV, has (0/−1) at 0.02 eV; (−1/−3) at 0.47 eV. That puts (0/−1) 0.58 eV and (−1/−3) 0.14 eV below HSE06's conduction-band bottom.", "At a charge of −1, it has 5 Te at 2.68 to 3.26 Å, where Sb had 6 Te at 2.98 to 3.21 Å (of which 1 Te is now 3.37 Å away), and lies 0.3 Å off the site. At a charge of −3, it has 3 Te at 2.64 to 2.72 Å, 1 Sb at 2.85 Å and 1 Bi at 2.88 Å, where Sb had 6 Te at 2.98 to 3.21 Å (of which 3 Te are now 4.28 to 4.34 Å away), and lies 1.6 Å off the site.", "At a charge of +1 it can rearrange, but the best such structure that was found misses being stable by 0.14 eV where it comes nearest: it has 6 Te at 2.73 to 2.82 Å, where Sb had 6 Te at 2.98 to 3.21 Å, and lies 0.3 Å off the site.", "The defect's own relaxation in DD-RSH-CAM gained 0.01 eV at +1, 0.01 eV at 0, 0.03 eV at −1, 0.05 eV at −2 and 0.02 eV at −3.", "Where Pd has a partly filled d or f shell, its levels are less sure, since its starting structures and spins come from semilocal functionals, and a hybrid too can misplace such a shell. That near the conduction-band bottom, and at so high a charge, (−1/−3) may not lie in the gap at all, given the error of the correction for the cell's size.", "A shallow level's depth isn't the hybrid's own, since the model takes the mass and permittivity that the study in r²SCAN used."]}, "run_times": ["HSE06 single point, with a search for lower states, in our DFT code, 2 runs (50 atoms): 187 to 285 s each on 8 vCPUs (AMD EPYC).", "HSE06 relaxation, with a search for lower states, in our DFT code, 7 runs (50 atoms): 371 to 3,408 s each on 8 vCPUs (AMD EPYC, Intel Xeon).", "HSE06 band edges of the host in our DFT code, 2 runs (10 atoms): 15 to 25 s each on 16 vCPUs (Intel Xeon).", "HSE06 relaxation of the host's own cell in our DFT code (10 atoms): 47 s on 8 vCPUs (AMD EPYC).", "DD-RSH-CAM single point, with a search for lower states, in our DFT code (50 atoms): 1,523 s on 8 vCPUs (Intel Xeon).", "DD-RSH-CAM relaxation, with a search for lower states, in our DFT code, 7 runs (50 atoms): 449 to 1,686 s each on 8 vCPUs (AMD EPYC, Intel Xeon).", "DD-RSH-CAM band edges of the host in our DFT code, 2 runs (10 atoms): 16 to 29 s each on 16 vCPUs (Intel Xeon).", "DD-RSH-CAM relaxation of the host's own cell in our DFT code (10 atoms): 58 s on 8 vCPUs (AMD EPYC).", "HSE06 single point of a reference in our DFT code, 2 runs (1 to 2 atoms): 12 to 64 s each on 8 vCPUs (AMD EPYC, Intel Xeon).", "r²SCAN+rVV10 single point, with a search for lower states, in our DFT code, 4 runs (50 atoms): 57 to 101 s each on 8 vCPUs (AMD EPYC).", "r²SCAN+rVV10 single point of a reference in our DFT code, 2 runs (1 to 2 atoms): 4 to 18 s each on 8 vCPUs (Intel Xeon)."]}